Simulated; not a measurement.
{"material": "amorphous As₈Te₈₄Se₈", "nominal_atomic_percent": {"As": 8.0, "Se": 8.0, "Te": 84.0}, "how_its_cells_were_made": "A learned potential (a NEP) cooled 6 melts of about 100 atoms (starting temperature 1200 K) at 0.7 K/ps, under 0.3 GPa, and another, PET-MAD, annealed them. VASP, in r²SCAN+rVV10 without spin, then relaxed each glass's atoms and volume at 0 K. The melts were cooled under a load, which was chosen to bring six trial glasses near their measured densities. So fast a quench leaves more disorder than a real glass has, and the composition may really crystallise or unmix.", "cell": "Number 1 of 6. One cell's values scatter about the glass's.", "atoms_in_the_cell": {"As": 8, "Se": 8, "Te": 84}, "structure": {"method": "A learned potential's quench, last relaxed in r²SCAN+rVV10 by our DFT code.", "cubic_cell_side_angstrom": 15.24, "positions_angstrom": {"As": [[4.45, 0.28, 8.27], [5.15, 12.58, 5.37], [13.07, 10.88, 11.79], [5.12, 13.05, 2.06], [11.52, 15.1, 9.61], [10.88, 15.08, 5.91], [14.05, 7.9, 3.73], [12.57, 9.62, 0.36]], "Se": [[2.1, 0.46, 8.31], [2.13, 2.18, 2.98], [7.53, 12.13, 5.48], [4.51, 11.18, 3.55], [10.53, 3.57, 2.92], [4.92, 14.56, 3.96], [3.0, 13.72, 1.09], [14.93, 6.99, 10.93]], "Te": [[1.28, 7.66, 2.92], [3.94, 8.8, 1.28], [14.96, 1.95, 10.92], [0.64, 11.62, 1.87], [7.76, 13.99, 7.27], [5.91, 7.27, 3.91], [6.18, 3.72, 13.54], [5.49, 6.42, 6.61], [4.63, 5.48, 2.21], [2.23, 0.92, 5.62], [9.06, 12.7, 11.98], [15.18, 10.52, 6.04], [5.23, 15.05, 10.78], [4.03, 5.38, 13.99], [11.27, 12.2, 10.31], [5.35, 6.49, 10.16], [2.31, 8.98, 5.3], [6.27, 3.27, 2.62], [12.46, 7.54, 10.81], [3.69, 1.68, 12.15], [8.33, 1.66, 9.35], [11.9, 1.01, 11.93], [11.94, 12.01, 14.77], [8.97, 9.89, 13.01], [11.71, 4.81, 9.53], [4.25, 1.47, 1.76], [2.26, 3.9, 8.49], [2.22, 6.74, 7.16], [12.23, 4.25, 14.3], [1.1, 13.02, 5.89], [6.09, 12.62, 13.98], [5.09, 9.19, 10.5], [8.64, 0.63, 4.69], [8.36, 6.48, 0.65], [11.81, 9.12, 6.45], [8.94, 5.35, 9.75], [8.19, 5.67, 13.19], [14.95, 9.49, 14.37], [12.89, 1.1, 4.74], [0.16, 4.23, 12.61], [1.46, 2.99, 14.78], [12.49, 11.86, 6.87], [12.13, 15.17, 2.02], [13.13, 6.44, 1.75], [6.76, 9.01, 1.04], [4.94, 3.04, 8.6], [10.99, 2.21, 8.26], [1.42, 0.08, 12.15], [5.91, 9.32, 13.25], [15.02, 0.82, 14.86], [10.98, 12.79, 4.51], [15.16, 13.73, 3.46], [14.76, 6.23, 8.01], [13.49, 10.42, 2.78], [9.31, 15.06, 0.48], [14.43, 10.67, 9.52], [2.05, 3.71, 5.69], [2.99, 5.53, 11.37], [13.95, 14.74, 8.69], [3.33, 12.85, 13.83], [9.1, 0.63, 12.0], [6.64, 0.06, 14.86], [13.92, 4.8, 5.61], [9.78, 3.79, 0.53], [0.16, 6.8, 0.02], [5.85, 9.12, 7.01], [8.2, 2.99, 6.41], [13.93, 2.06, 7.29], [11.5, 6.98, 13.34], [11.3, 5.68, 6.14], [10.43, 9.35, 4.05], [8.97, 8.11, 9.84], [6.67, 12.32, 9.29], [8.68, 8.94, 7.23], [10.49, 6.31, 3.53], [14.52, 12.55, 13.18], [2.79, 12.17, 10.68], [8.65, 13.46, 2.72], [1.6, 9.65, 10.47], [9.31, 10.89, 0.36], [5.52, 3.14, 5.65], [4.04, 12.36, 8.15], [13.33, 2.31, 1.33], [3.11, 8.9, 13.9]]}}, "density": {"method": "The volume that VASP's r²SCAN+rVV10 gave after the learned potential's quench.", "known_error": "It was about 4% under the measured density in 32 chalcogenide glasses and films.", "g_per_cm3": 5.61}, "thermal_conductivity": {"method": "Calculated by the harmonic theory of Allen and Feldman, in r²SCAN+rVV10 without spin, by our plane-wave PAW DFT code. That relaxed the cell's atoms again at its volume, to 0.003 eV/Å, and found its force constants by perturbation theory, at 300 eV and Γ. They were interpolated to 4×4×4 wavevectors. The long-ranged forces of the Born charges are left out in this cell, where the filled and empty levels at that k-point, which may be a defect's, lie within 0.5 eV, and the levels there are smeared by 0.05 eV. A mode's diffusivity sums its couplings to the others by the heat flux, and we gave that sum's delta function a Gaussian's standard deviation of 0.26 meV, which is four spacings of the lower half of the modes. The modes have Bose–Einstein statistics, and the structure is frozen at every temperature. Anharmonicity, the long free paths of sound waves, any electrons' heat and a film's interfaces are left out.", "known_error": "It usually reads low, and it failed its check on changes. For about 35 chalcogenide glasses and films at room temperature, it gave a median of about 0.75 of the measured value, and 0.6 to 1.15 for eight in ten. Most bulk selenides read about 0.7, as did Ge₂Sb₂Te₅, the best-measured film, while one laboratory's films and two Te-rich glasses mostly read high. It followed the changes among bulk Ge–Ga–Se glasses, but among like tellurides it did worse than assuming none. Other temperatures are unchecked, and many such glasses soften or crystallise below 600 K.", "cautions": ["Some of these results are doubtful; see the notes after them."], "at_300_k_w_per_m_k": 0.143, "along_x_y_and_z_at_300_k_w_per_m_k": [0.145, 0.132, 0.153], "by_temperature_w_per_m_k": {"100 K": 0.136, "150 K": 0.14, "200 K": 0.142, "250 K": 0.143, "300 K": 0.143, "400 K": 0.144, "500 K": 0.144, "600 K": 0.144}, "notes_on_the_results": {"cautions": ["In this cell, some interpolated modes away from Γ are imaginary, and are left out."]}}, "run_times": ["r²SCAN+rVV10 relaxation, perturbation theory and Allen–Feldman sums in our DFT code (100 atoms): 3,824 s on 16 vCPUs (AMD EPYC)."]}